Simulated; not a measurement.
{"series": "The resistivity of foreign atoms on the Lu site of Al2Lu", "what_changes": "the foreign element", "about": "These values are gathered from the members' own records, and the series may have further members that aren't given here. A pair of members is compared in the methods that have both. The methods disagree on it if two put it in opposite orders, each by more than any stated margin, and it's otherwise too close to tell if one is within that margin. Signs are counted likewise. A percentage is null where the mean size is within the margin. Agreement between methods doesn't show that they're right.", "quantities": [{"quantity": "the added resistivity in the dilute limit, in µΩ·cm per at.%, as a mean over directions", "methods_and_checks": ["The cold residual resistivity of a lone relaxed defect, by plane-wave PAW DFT, with no spin–orbit coupling. This method passed its lab check on elemental metals. The main method differed from the measured residual resistivities of 67 solutes and vacancies, in 12 elemental metals, by 30% on average, where our limit for passing is 35%. The 6 vacancies were off by a factor of 1.6 on average (5 too high), and the 12 solutes in cobalt by a factor of 1.6 on average (11 too low). The worst was a magnetic solute, too low by a factor of 4.9 in r²SCAN, but within a quarter in three other functionals. The main method differed from 6 less certain values, among them Ru's only two, by a factor of 2.3 on average. We found no measurement for Rh, Ir or a compound."], "members": [{"member": "C bound to a vacancy on the Lu site", "note": "A host atom has moved 0.78 Å from its site, so the name says only how the defect began, and the method is less reliable for it.", "r²SCAN": 57.3, "PBEsol": 58.8, "RPBE": 55.0, "LAK": 55.0}, {"member": "N beside a vacancy on the Lu site", "r²SCAN": 47.3, "PBEsol": 48.4, "RPBE": 45.4, "LAK": 45.5}, {"member": "O bound to a vacancy on the Lu site", "r²SCAN": 41.2, "PBEsol": 41.6, "RPBE": 39.4, "LAK": 39.9}, {"member": "Cl", "r²SCAN": 32.9, "PBEsol": 32.2, "RPBE": 31.6, "LAK": 32.8}], "agreement": {"margin": 0.1, "all methods": {"on_each_member's_sign": {"agree": 4, "disagree": 0}, "on_each_pair's_order": {"agree": 6, "disagree": 0}}, "PBEsol against r²SCAN": {"on_each_member's_sign": {"agree": 4, "disagree": 0}, "on_each_pair's_order": {"agree": 6, "disagree": 0}, "mean_difference": 0.575, "mean_absolute_difference_as_percent_of_the_mean_size": 2.1, "mean_absolute_difference_in_changes_between_members_as_percent_of_their_mean_size": 9.2}, "RPBE against r²SCAN": {"on_each_member's_sign": {"agree": 4, "disagree": 0}, "on_each_pair's_order": {"agree": 6, "disagree": 0}, "mean_difference": -1.82, "mean_absolute_difference_as_percent_of_the_mean_size": 4.1, "mean_absolute_difference_in_changes_between_members_as_percent_of_their_mean_size": 3.9}, "LAK against r²SCAN": {"on_each_member's_sign": {"agree": 4, "disagree": 0}, "on_each_pair's_order": {"agree": 6, "disagree": 0}, "mean_difference": -1.38, "mean_absolute_difference_as_percent_of_the_mean_size": 3.1, "mean_absolute_difference_in_changes_between_members_as_percent_of_their_mean_size": 9.0}}}]}